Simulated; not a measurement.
{"formula": "Ti6CoIr5", "space_group": "Cmmm", "property": "orbital make-up of the electronic states", "method": {"name": "r²SCAN, with Löwdin's projections of the states", "program": "our DFT code", "known_error": "In our tests on 61 crystals, our DFT code and VASP agreed within 0.05 eV on a centre and 1 point on a share nine times in ten, but another choice of orbitals often changes a share by 10 to 60% of itself, and typically moves a centre by 0.1 eV, or by 0.3 for an early metal's d and 0.7 for a metal's p."}, "notes": ["Our DFT code projects the states on free atoms' orbitals, made orthogonal by Löwdin's method, and our own script averages over energy, so counts and shares are approximate.", "A shell's centre is the mean energy of the middle 80% of its filled states, over all its element's atoms, and its marks are the means around their 10% and 90% points. Its count includes its share of the bonds, so a formally empty shell has one too.", "Energies are from the Fermi level, and states are counted down to −12 eV, or −17 for Ti 3d. A shell may have gaps between its marks, so its centre is a mean and needn't be a level. Weight in a distant band can pull a mark far out, and the centre too.", "Densities of states are of both spins, and are converged to about 5%, except beside narrow peaks and in dips. Those at the Fermi level are averaged over about 0.1 eV, so beside a steep edge they take in its tail.", "The rest of the states lies in shells that aren't named, such as most elements' outer s, or in no orbital, as between the atoms. Most metals' empty p shells aren't projected on, so their neighbours' counts and shares take in part of that weight.", "These states are calculated without spin–orbit coupling, which would split Ir 5d.", "The remaining notes are on the crystal's structure and ground state.", "r²SCAN puts the magnetic metals Cr, Fe and Co too low in energy beside many of their compounds, so one that has been made can seem unstable, most of all where that element is among its competing phases.", "r²SCAN can give a metal moments that are too large, or that the real one lacks, and can choose the wrong order."], "values": {"filled_shells": {"Ti 3d": {"electrons_per_atom": 2.8, "centre_eV": -2.95, "lower_mark_eV": -5.5, "upper_mark_eV": -0.4}, "Co 3d": {"electrons_per_atom": 7.7, "centre_eV": -2.76, "lower_mark_eV": -4.5, "upper_mark_eV": -1.5}, "Ir 5d": {"electrons_per_atom": 8.0, "centre_eV": -3.91, "lower_mark_eV": -5.5, "upper_mark_eV": -2.1}}, "states_at_the_fermi_level_per_eV_per_atom": 0.77, "mean_states_per_eV_per_atom_in_ranges_from_the_fermi_level": {"−1.5 to 0 eV": 0.47, "−0.3 to 0 eV": 0.59, "0 to 0.3 eV": 1.02, "0 to 1.5 eV": 1.47}, "shares_at_the_fermi_level_percent": {"Ti 3d": 70, "Ir 5d": 17, "Co 3d": 2, "the rest": 11}, "states_at_the_fermi_level_per_eV_per_atom_of_its_element": {"Ti 3d": 1.08, "Co 3d": 0.22, "Ir 5d": 0.31}}, "structure": {"cell": {"a": 4.193, "b": 12.583, "c": 6.669}, "sites": [["Ti", "4k", 0, 0, 0.2424], ["Ti", "8n", 0, 0.3345, 0.2473], ["Co", "2b", 0.5, 0, 0], ["Ir", "2c", 0.5, 0, 0.5], ["Ir", "4i", 0, 0.1652, 0], ["Ir", "4j", 0, 0.1676, 0.5]], "relaxed_in": "r²SCAN", "starting_structure": "a calculated one from the Alexandria database"}, "ground_state": {"method": "r²SCAN", "program": "our DFT code", "energy_above_hull_meV_per_atom": 29, "magnetic_order": "antiferromagnetic"}, "notes_on_the_results": {"notes": ["Within 1.5 eV of the Fermi level the density of states, per eV and atom and averaged over about 0.1 eV, is highest (1.77) at +1.40 eV. Within 1.5 eV of the Fermi level it is lowest (0.37) at −1.00 eV."]}, "run_times": {"this_property": ["Our DFT code, r²SCAN single point with density of states (24 atoms, 243 k-points, 1,445-point k-mesh for the density of states, spin-polarised): 8.2 min on 16 vCPUs (AMD EPYC)."]}}